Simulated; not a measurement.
{"material": "A free film of polar orthorhombic (Pca2₁) HfO2 with (100) faces, 6 layers of cations thick, at its crystal's own lattice, with 1 × (HCl taken up) on each face of the cell", "series": [], "method": "Plane-wave PAW DFT in VASP 6.6.1, with static nuclei and a 600 eV cutoff, on a neutral periodic film of Hf12O24Cl2H2 with 14 Å of vacuum and a dipole correction. It was cut from the crystal's r²SCAN+rVV10 structure (indexed on a cell of 5.225, 5.015 and 5.038 Å at 90.0°, 90.0° and 90.0°), with a face of 5.015 × 5.038 Å at 90.0°. Energies are on a 2×2 k-mesh that is shifted off Γ. Levels are on a 2×2 one with Γ, which can miss a band's edge, and so are HSE06's energies, as differences from r²SCAN+rVV10's. One-shot HSE06 is HSE06's energy and levels on r²SCAN+rVV10's orbitals, without self-consistency. There is no vibrational energy, substrate or electrode. The learned potential PET-MAD, with an electrostatic term of ours, relaxed 423 arrangements of a face on 1 cut of the crystal, with the inside held, and then 48 whole films. With its steps, r²SCAN+rVV10 relaxed 3 structures, and this is the lowest that keeps the phase. The others ended +0.04 and +0.05 eV from it. No larger cell was searched, and no other phase unless the film fell into it. Every atom was free, with no symmetry. The other functionals' values are single points on that structure and on its crystal's. By our own marks, a film keeps its phase if at most a twentieth of its middle layers' bonds break, as few are new, and as vectors they lie within 0.35 Å of the crystal's on average. A bond that moves by over 1.2 Å counts as broken.", "known_errors": ["We have no measured energy for this sort of ending.", "The crystals' ionisation energies in HSE06, one-shot or self-consistent, against 9 from photoemission on oxides and GaN: 7% off on average (our mark is 10%), and 3 are too large in size; the changes between them are 71% off (mark 50%), and 24 of 27 go the right way. This missed our marks.", "A search with twice the effort, from another seed, found a lower form, by over 0.02 J/m², in 3 of 34 films with an ending or moved ions that keep their phase. The largest gain was 0.09 J/m², or 8% of their mean surface energy.", "The records give the forms so found, but a film with no such start may have missed as much.", "With hydrogen on the faces, the levels depend on which of several nearly tied arrangements is lowest. In 33 of our first 94 watered films with several forms, those within 0.1 eV of each other differed by over 0.5 eV in the vacuum's step, and by up to 1.9 eV, or 30% of an ionisation energy.", "In PBEsol, Quantum ESPRESSO's energies for each area differ from VASP's by 1.1% on average, in 82 of our bare films.", "On average over the 348 of our bare HfO2 films that had both, one-shot HSE06 differs from self-consistent HSE06 by 0.3% in the energy for each area, +0.05 eV (+0.6%) in the ionisation energy and +0.13 eV (+2.5%) in the gap.", "Another code, our DFT code, with its own PAW files, puts the polar, antipolar and tetragonal crystals' r²SCAN+rVV10 energies over the monoclinic's within 2.1 meV per cation of VASP's, and within 3.5%."], "doubts": ["Some of these results are doubtful; see the notes after them."], "thickness_at_the_crystal's_density_nm": 1.57, "r²SCAN+rVV10_phase": "Of the 42 bonds that its middle has as cut, it has broken 0, and it has made 0 new. As vectors they lie 0.05 Å from the crystal's. The coordination there is 6.7. So it keeps its phase.", "energies": {"about": "The film's energy over that of its crystal and the gases, for the area of its two faces, so it's their mean. The cell takes up 2 HCl, as free molecules at 0 K.", "surface_energy_J_per_m2": {"spread_as_percent_of_the_main_value": 35}, "the_compound's_usual_phase": "monoclinic (P2₁/c)", "the_film's_energy_over_that_phase's_crystal_and_the_gases_meV_per_cation": {"r²SCAN+rVV10": 271.2, "r²SCAN": 254.0, "PBEsol": 218.4, "LDA": 195.6, "one-shot HSE06": 247.9, "HSE06": 246.8}, "its_own_crystal's_part_of_that_meV_per_cation": {"r²SCAN+rVV10": 44.8, "r²SCAN": 61.7, "PBEsol": 60.0, "LDA": 48.6, "one-shot HSE06": 71.9, "HSE06": 72.4}, "coverage": "3.96 × (HCl taken up) per nm²", "energy_of_the_change_from_the_bare_film_eV": {"for": "each (HCl taken up)", "r²SCAN+rVV10": -1.774, "r²SCAN": -1.529, "PBEsol": -1.625, "LDA": -2.133, "one-shot HSE06": -1.358, "HSE06": -1.358, "methods_agree_on_the_sign": "yes"}}, "r²SCAN+rVV10_stress": {"about": "The film's stress beyond its crystal's, as the mean of its two faces. It's positive where a face would shrink, and x is along the cell's first axis.", "surface_stress_N_per_m": {"xx": -1.89, "yy": -2.24, "xy": -2.54}}, "r²SCAN+rVV10_polarisation": {"cations'_mean_shift_against_the_anions_along_x_y_and_the_normal_A": {"in_the_crystal": [0.0, -0.287, 0.0], "in_the_film's_middle": [0.002, -0.274, 0.0]}, "about_that_shift": "The film's is the crystal's, plus the mean change in each middle cation's offset from the centre of the 8 anions that are its nearest in the unstrained crystal.", "that_shift_in_the_middle_along_the_crystal's_as_percent_of_it": 95}, "levels_eV": {"the_top's_vacuum_over_the_bottom's": {"r²SCAN+rVV10": 0.0, "r²SCAN": 0.0, "PBEsol": 0.0, "LDA": 0.0, "HSE06": 0.0}, "about_the_edges": "Against the vacuum beside each face. The film's own edges are its last filled and first empty levels, wherever in the film they lie. The crystal's edges are those of the bulk, placed by the mean potential at the middle layers' cations, so they leave out surface states and confinement.", "the_film's_own_edges": {"r²SCAN+rVV10": {"top": {"ionisation_energy": 7.76, "electron_affinity": 3.46}, "bottom": {"ionisation_energy": 7.76, "electron_affinity": 3.46}, "gap": 4.3}, "one-shot HSE06": {"top": {"ionisation_energy": 8.44, "electron_affinity": 2.96}, "bottom": {"ionisation_energy": 8.44, "electron_affinity": 2.96}, "gap": 5.48}, "HSE06": {"top": {"ionisation_energy": 8.4, "electron_affinity": 3.06}, "bottom": {"ionisation_energy": 8.4, "electron_affinity": 3.06}, "gap": 5.34}}, "the_crystal's_edges": {"r²SCAN+rVV10": {"top": {"ionisation_energy": 8.49, "electron_affinity": 3.5}, "bottom": {"ionisation_energy": 8.49, "electron_affinity": 3.5}, "gap": 4.99}, "one-shot HSE06": {"top": {"ionisation_energy": 9.24, "electron_affinity": 3.0}, "bottom": {"ionisation_energy": 9.25, "electron_affinity": 3.01}, "gap": 6.24}, "HSE06": {"top": {"ionisation_energy": 9.25, "electron_affinity": 3.1}, "bottom": {"ionisation_energy": 9.25, "electron_affinity": 3.1}, "gap": 6.15}}, "change_in_the_crystal's_ionisation_energy_from_the_bare_film_as_the_faces'_mean": {"r²SCAN+rVV10": 0.45, "one-shot HSE06": 0.45, "HSE06": 0.46, "methods_agree_on_the_sign": "yes"}}, "r²SCAN+rVV10_structure": {"about": "Coordinations are Hoppe's effective ones, with their weighted bond lengths. An anion's charge is Bader's, with its hydrogens'. A face's anions are those down to 1.2 Å under its outer layer of cations.", "space_group_within_0.05_A": "Pc", "its_cut_leaves_two_like_faces": true, "the_crystal": {"coordination": 6.8, "bond_A": 2.131, "bader_charge_e": 2.66, "anions": ["4 O on 3 cations at 2.10 Å, -1.32 e", "4 O on 4 cations at 2.17 Å, -1.34 e"]}, "layers_of_cations_from_the_top": {"coordination": [6.1, 6.6, 6.7, 6.7, 6.6, 6.1], "bond_A": [2.147, 2.123, 2.127, 2.127, 2.123, 2.147], "bader_charge_e": [2.6, 2.66, 2.66, 2.66, 2.66, 2.6]}, "spacings_between_them_A": [2.627, 2.624, 2.621, 2.624, 2.627], "their_changes_from_the_crystal's_percent": [0.6, 0.5, 0.3, 0.5, 0.6], "each_face's_anions_and_any_foreign_ones_inside": {"top": ["1 Cl on 2 cations at 2.58 Å, -0.65 e", "1 O on 2 cations at 1.98 Å, -1.22 e", "1 O on 3 cations at 2.11 Å, -1.32 e", "1 O on 4 cations at 2.17 Å, -1.33 e", "1 OH on 2 cations at 2.11 Å, -0.67 e"], "bottom": ["1 Cl on 2 cations at 2.58 Å, -0.65 e", "1 O on 2 cations at 1.98 Å, -1.22 e", "1 O on 3 cations at 2.11 Å, -1.32 e", "1 O on 4 cations at 2.17 Å, -1.33 e", "1 OH on 2 cations at 2.11 Å, -0.67 e"]}, "cell_A": [[5.015, 0.0, 0.0], [0.0, 5.038, 0.0], [0.0, 0.0, 30.9]], "fractional_positions": {"Cl": "0.5814 0.4384 0.7727; 0.5812 0.9384 0.2273", "H": "0.1991 0.7279 0.7465; 0.1989 0.2280 0.2535", "Hf": "0.2705 0.2522 0.7151; 0.7157 0.7598 0.7096; 0.7390 0.2577 0.6328; 0.2675 0.7503 0.6219; 0.2691 0.2489 0.5479; 0.7343 0.7497 0.5369; 0.7342 0.2497 0.4631; 0.2690 0.7489 0.4521; 0.2674 0.2503 0.3781; 0.7389 0.7578 0.3672; 0.7155 0.2599 0.2903; 0.2703 0.7523 0.2849"}}, "notes_on_the_results": {"doubts": ["The bare film that its change counts from is only metastable, 0.06 J/m² over one that has left the phase, in r²SCAN+rVV10."]}, "run_times": ["a crystal's r²SCAN+rVV10 relaxation in VASP, with steps from PET-MAD (12 atoms): 430 s on 8 vCPUs (AMD EPYC).", "a search of the faces with the learned potential PET-MAD, 5 runs (36 to 40 atoms): 100 to 260 s each on 16 vCPUs (AMD EPYC, Intel Xeon).", "a film's r²SCAN+rVV10 relaxation in VASP, with steps from PET-MAD, 5 runs (36 to 40 atoms): 539 to 788 s each on 16 vCPUs (AMD EPYC).", "relaxations with the learned potential PET-MAD, 3 runs (36 to 40 atoms): 35 to 57 s each on 8 vCPUs (AMD EPYC, Intel Xeon).", "a film's single points in VASP, in r²SCAN+rVV10, r²SCAN, PBEsol and the LDA, with Bader's charges by critic2, 2 runs (36 to 40 atoms): 396 to 595 s each on 16 vCPUs (AMD EPYC).", "a film's one-shot HSE06 single point in VASP, after one in r²SCAN+rVV10, 2 runs (36 to 40 atoms): 398 to 514 s each on 16 vCPUs (AMD EPYC).", "a film's HSE06 single point in VASP, after one in r²SCAN+rVV10, 2 runs (36 to 40 atoms): 1,683 to 2,720 s each on 32 vCPUs (AMD EPYC).", "a crystal's single points in VASP, in r²SCAN+rVV10, r²SCAN, PBEsol and the LDA, with Bader's charges by critic2, 2 runs (12 atoms): 174 to 257 s each on 8 vCPUs (AMD EPYC).", "a crystal's one-shot HSE06 single point in VASP, after one in r²SCAN+rVV10, 3 runs (12 atoms): 95 to 135 s each on 8 vCPUs (AMD EPYC).", "a crystal's HSE06 single point in VASP, after one in r²SCAN+rVV10 (12 atoms): 544 s on 16 vCPUs (AMD EPYC).", "a crystal's HSE06 single point in VASP, after one in r²SCAN+rVV10, 2 runs (12 atoms): 583 to 599 s each on 32 vCPUs (AMD EPYC).", "a crystal's r²SCAN+rVV10 relaxation in VASP, with steps from PET-MAD (12 atoms): 473 s on 16 vCPUs (AMD EPYC).", "a crystal's single points in VASP, in r²SCAN+rVV10, r²SCAN, PBEsol and the LDA, with Bader's charges by critic2 (12 atoms): 176 s on 16 vCPUs (AMD EPYC).", "a molecule's r²SCAN+rVV10 relaxation in VASP, and its single points in the other functionals (2 atoms): 239 s on 16 vCPUs (AMD EPYC)."]}